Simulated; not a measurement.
{"title": "Diffusion of Ti through Al, by vacancies", "series": ["Guests in Al, on the host's site", "Ti in elemental metals, on the host's site"], "method": "Plane-wave PAW DFT in our DFT code, in a neutral periodic cell of the ideal crystal, of fixed size, at 0 K, with no zero-point energy or spin–orbit coupling. The learned potential PET-MAD-S 1.6 proposed starting structures, and gives none of the values. r²SCAN relaxed them with quicker settings: a 2×2×2 k-mesh, a smearing of 0.2 eV, coarser grids, larger cores for a host's late metals, and plane waves that fade out around 390 eV. r²SCAN's energies are single points at those structures, on a 9×9×9 mesh (interpolated from a coarser one) with that cutoff at 390 eV and a search for lower electronic and magnetic states, and are extrapolated from a smearing of 0.1 eV to none. PBEsol, RPBE and optB86b-vdW gave single points on the coarse mesh, with spin only where r²SCAN has moments and with those structures stretched to each one's own lattice, and take r²SCAN's correction for the mesh.", "search": "The potential found 3 forms and tried 24 paths between them. r²SCAN then made 4 relaxations, screened the saddles that could matter by single points, and made 2 climbing-image elastic bands, from bent starts. No saddle's vibrations were calculated. The search allows one vacancy, within 5.1 Å of the guest, and at most one host atom on a wrong site, so it leaves out clusters of vacancies. This is diffusion through the perfect lattice, while in a real film grain boundaries are often much faster.", "definitions": "The migration barrier is the highest saddle of the lowest path found on which the guest can travel without end, over the defect's lowest form. The pair has to travel as a whole, so the vacancy must also get round the guest, or leave it and come back. A binding energy is positive where the two attract. The activation energies are the highest saddle over the lone guest on its site, with and without the cost of making the vacancy, and hold at low temperature while few guests are paired. But where a vacancy costs less than the binding energy, most guests on these sites are paired in equilibrium, so the one with equilibrium vacancies counts from the pair, and equals the migration barrier. Clusters aren't allowed for. A guest that prefers another sort of site has to pay that difference too. A removed host atom joins the host. A relaxation volume is by how much the defect would swell a free crystal, and directions are on the conventional cell's three axes.", "known_errors": "Against measurements, the main method's activation energies were 7% off on average (0.23 eV, and at worst 32% too low, for Pt in Pt) for self-diffusion in 9 metals, and 6% off on average (0.22 eV, and at worst 17% too high, for Al in Zr) for 14 solutes in Ni, W, Ti and Zr. Differences between guests in one host were off by 0.28 eV, which is 74% of their mean size, and 10 of the 11 over 0.3 eV had the right sign. That misses our mark for the differences. The barrier wasn't checked apart from the other terms. In tests, a final mesh 1.6 times as dense moved 9 barriers by 0.01 eV on average (0.4% of their size, and 0.03 eV at most), and 21 vacancies' formation energies by 0.03 eV on average (1.4% of their size, and 0.13 eV at most). Cells of twice the size moved 14 barriers by 0.09 eV on average (3.0% of their size, and 0.39 eV at most), and 12 vacancies' formation energies by 0.07 eV on average (2.3% of their size, and 0.29 eV at most). VASP in our DFT code's place moved 7 barriers by 0.01 eV on average (0.3% of their size, and 0.02 eV at most), and 4 vacancies' formation energies by 0.01 eV on average (0.3% of their size, and 0.02 eV at most). The search can miss a lower path or form. Of 53 routes that a test searched again, twice as hard and with other potentials, 4 ended with a saddle or a resting form over 0.1 eV lower, and 2 with one that much higher, by up to 23% of the barrier. Binding energies are less sure in proportion. The denser mesh moved 7 of them by 0.03 eV on average (9% of their size, and 0.06 eV at most), and the larger cells moved 10 by 0.04 eV (10%, and 0.14 eV at most).", "host": {"name": "Al", "structure": "face-centred cubic", "space_group": "Fm-3m (225)", "r²SCAN lattice constants, Å": [3.995, 3.995, 3.995], "r²SCAN bulk modulus, GPa": 91, "supercell": "108 sites, at least 11.98 Å from their images"}, "values": {"migration barrier, eV": {"r²SCAN": 1.7, "PBEsol": 1.55, "RPBE": 1.45, "optB86b-vdW": 1.5}, "vacancy's formation energy, eV": {"r²SCAN": 0.73, "PBEsol": 0.69, "RPBE": 0.55, "optB86b-vdW": 0.52}, "activation energy with equilibrium vacancies, eV": {"r²SCAN": 2.35, "PBEsol": 2.17, "RPBE": 1.93, "optB86b-vdW": 1.96}, "binding energy of the lowest pair, eV": {"r²SCAN": 0.09, "PBEsol": 0.07, "RPBE": 0.06, "optB86b-vdW": 0.06}, "activation energy at a fixed concentration of vacancies, eV": {"r²SCAN": 1.61, "PBEsol": 1.48, "RPBE": 1.38, "optB86b-vdW": 1.44}, "r²SCAN binding energy of a pair 4.89 Å apart, eV": -0.03, "the path's highest hop that moves the guest": {"in which": "the guest moves 2.82 Å", "its top over the lowest pair, eV": {"r²SCAN": 1.7, "PBEsol": 1.55, "RPBE": 1.45, "optB86b-vdW": 1.5}}, "directions": "That barrier is for travel in all three dimensions.", "agreement": "r²SCAN, PBEsol, RPBE and optB86b-vdW put the migration barrier from 1.45 to 1.70 eV, a spread of 15% of r²SCAN's value."}, "rates": {"about": "Each is log₁₀ of a rate in s⁻¹, as ν exp(−E/kT) with that functional's energy. ν is 4.3 THz, the frequency in a sine-shaped well of the limiting hop's r²SCAN height, length and mass. That leaves out the entropy and the number of equivalent hops, which can add two or more decades, and an error of 0.1 eV is 0.75 decades at 400 °C.", "one pair's passages over the highest saddle": {"100 °C": {"r²SCAN": -10.3, "PBEsol": -8.3, "RPBE": -6.9, "optB86b-vdW": -7.6}, "400 °C": {"r²SCAN": -0.1, "PBEsol": 1.1, "RPBE": 1.8, "optB86b-vdW": 1.4}, "800 °C": {"r²SCAN": 4.6, "PBEsol": 5.4, "RPBE": 5.8, "optB86b-vdW": 5.6}}, "one guest atom's, with equilibrium vacancies": {"100 °C": {"r²SCAN": -19.1, "PBEsol": -16.7, "RPBE": -13.4, "optB86b-vdW": -13.9}, "400 °C": {"r²SCAN": -4.9, "PBEsol": -3.6, "RPBE": -1.8, "optB86b-vdW": -2.1}, "800 °C": {"r²SCAN": 1.6, "PBEsol": 2.4, "RPBE": 3.6, "optB86b-vdW": 3.4}}}, "the lowest form, in r²SCAN": {"form": "The guest is on a site of Al, 0.02 Å from its centre. Empty site: Al (4.0 Å from the guest).", "guest's nearest atoms' distances, Å": {"Al": [2.8, 2.8, 2.8, 2.8, 2.81, 2.81, 2.81, 2.81, 2.81, 2.81, 2.81, 2.81]}, "guest's moment, μB": 0.0, "relaxation volume, Å³": -3.6, "atoms around the guest (x y z from it, Å)": "Al -1.97 0.00 1.98; Al 0.00 1.97 1.98; Al 0.00 -1.97 1.98; Al 1.97 0.00 1.98; Al -1.98 1.98 -0.02; Al -1.98 -1.98 -0.02; Al 1.99 1.98 -0.02; Al 1.98 -1.98 -0.02; Al -1.98 0.00 -2.00; Al 0.00 1.98 -2.00; Al 0.00 -1.98 -2.00; Al 1.98 0.00 -2.00"}, "the highest saddle, in r²SCAN": {"on a hop in which": "the guest moves 2.82 Å", "guest's nearest atoms' distances, Å": {"Al": [2.62, 2.62, 2.63, 2.63, 3.0, 3.0, 3.03, 3.03]}, "guest's moment, μB": 0.0, "relaxation volume, Å³": -2.5, "atoms around the guest (x y z from it, Å)": "Al -1.01 2.20 1.01; Al -1.01 -2.20 1.01; Al 1.03 2.19 -1.03; Al 1.03 -2.19 -1.03; Al -0.92 0.00 2.86; Al -2.86 0.00 0.92; Al 0.95 0.00 -2.88; Al 2.88 0.00 -0.95"}, "path": {"about": "Energies here are r²SCAN's with the quicker settings, over form A, which is the lowest with the final ones. These hops can be repeated without end, and each round advances the guest by 1.41 Å along [1 1 0] on average.", "forms": {"A": {"energy, eV": 0.0, "form": "The guest is on a site of Al, 0.02 Å from its centre. Empty site: Al (4.0 Å from the guest)."}, "B": {"energy, eV": 0.35, "form": "The guest is on a site of Al, 0.0 Å from its centre. Empty site: Al (2.8 Å from the guest)."}}, "hops": [{"from": "A", "to": "B", "in which": "an atom of Al moves 2.74 Å", "top, eV": 0.93}, {"from": "B", "to": "B", "in which": "the guest moves 2.82 Å", "top, eV": 1.8}, {"from": "B", "to": "A", "in which": "an atom of Al moves 2.74 Å", "top, eV": 0.93}]}, "run_times": ["r²SCAN relaxation of the perfect supercell, in our DFT code (108 atoms): 19 s on 16 vCPUs (AMD EPYC).", "r²SCAN single points at the full cutoff, on the fine mesh with a search for lower electronic states, and on the coarse mesh, in our DFT code, 6 runs (107 to 108 atoms): 16 to 30 s each on one H100.", "single points in PBEsol, RPBE, optB86b-vdW, in our DFT code, 4 runs (107 to 108 atoms): 7 to 35 s each on one H100.", "relaxations of a reference crystal or molecule in each functional, in our DFT code, 4 runs (1 to 2 atoms): 5 to 22 s each on 8 vCPUs (AMD EPYC, Intel Xeon).", "a search for forms and paths with the learned potential PET-MAD-S 1.6, which only proposes structures (107 atoms): 405 s on 8 vCPUs (AMD EPYC).", "a stretch of the search for the lowest path, which is many r²SCAN relaxations and elastic bands, in our DFT code (107 atoms): 42 s on one H100.", "a search for single sites' forms with the learned potential PET-MAD-S 1.6, which only proposes structures, 2 runs (107 to 108 atoms): 57 to 176 s each on 4 vCPUs (AMD EPYC).", "r²SCAN relaxations of one site, in our DFT code, 2 runs (107 to 108 atoms): 16 to 89 s each on 8 vCPUs (AMD EPYC, AMD EPYC 9755)."]}